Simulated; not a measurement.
{"formula": "Bi4V2O11", "space_group": "P-1", "property": "point defect", "of": {"defect": "O vacancy", "site": ["O", "2i", 0.4376, 0.8053, 0.1438]}, "method": {"name": "r²SCAN supercell at one k-point, searched from several starting structures in PBEsol, corrected for its size, and set against HSE06's band edges", "program": "VASP 6.6.1, with our DFT code for the band edges and the permittivity, and pydefect 0.10.1 for the correction", "known_error": "Seven anion vacancies' levels were 0.6 eV from measured ones on average; formation energies were 0.5 eV off for Schottky and Frenkel pairs, nearly all in halides, and a like calculation of neutral oxygen vacancies was 0.8 eV off."}, "notes": ["Only the nearest neighbours are listed, so longer bonds may be left out. In such a compound of Bi and V, HSE06's gap may be too wide as well as too narrow, and the levels' depths err with it. The edges' error also passes into the formation energies of charged states, and of those with a shallow or localised carrier."], "caution": "Some of these results are doubtful; see the notes after them.", "values": {"host_band_gap_eV": 3.3, "stable_charges": [2, 1, 0], "further_charges_may_be_stable": true, "transition_levels": [{"charges": "+2/+1", "above_valence_band_eV": 2.22, "below_conduction_band_eV": 1.08}, {"charges": "+1/0", "above_valence_band_eV": null, "below_conduction_band_eV": null}], "formation_energy_with_fermi_level_at_valence_band_top_eV": {"+2": -3.61, "+1": -1.39, "0": null}, "formation_energy_with_fermi_level_in_mid_gap_eV": -0.31, "growth_for_these_energies": {"favours_the_defect": "most", "chemical_potentials_from_elements_at_0_K_eV": {"O": -1.7}, "in_equilibrium_with": ["solid BiVO₄ from the Materials Project", "solid Bi₂₄V₂O₄₁ from the Materials Project", "solid Bi₆V₃O₁₆ from the Materials Project"]}, "opposite_growth": {"chemical_potentials_from_elements_at_0_K_eV": {"O": -1.1}, "in_equilibrium_with": ["O₂ gas at 1000 K and 1 bar"], "adds_to_formation_energy_eV": 0.6}, "unpaired_electrons": {"+2": 0, "+1": 1}, "capture_of_a_carrier": {"charge_before": 1, "captures": "hole", "zero_phonon_line_eV": 2.22, "relaxation_energy_eV": 0.62, "mean_phonon_energy_meV": 84, "huang_rhys_factor": 7.3, "classical_barrier_to_nonradiative_capture_eV": 1.04, "emission_peak_if_radiative_eV": 1.6, "emission_width_at_300_K_eV": 0.56}}, "structure": {"cell": {"a": 5.675, "b": 5.665, "c": 8.167, "alpha": 72.41, "beta": 86.84, "gamma": 85.68}, "sites": [["Bi", "2i", 0.2508, 0.4685, 0.6642], ["Bi", "2i", 0.2617, 0.085, 0.346], ["V", "2i", 0.2283, 0.7528, 0.0264], ["O", "1a", 0, 0, 0], ["O", "2i", 0.0168, 0.7629, 0.4939], ["O", "2i", 0.1142, 0.4876, 0.1516], ["O", "2i", 0.3386, 0.7291, 0.8324], ["O", "2i", 0.4376, 0.8053, 0.1438], ["O", "2i", 0.4877, 0.2574, 0.4879]], "relaxed_in": "r²SCAN", "starting_structure": "a calculated one from the Alexandria database"}, "ground_state": {"method": "r²SCAN", "program": "our DFT code", "energy_above_hull_meV_per_atom": 11, "magnetic_order": "none"}, "notes_on_the_results": {"notes": ["Charges from +2 to 0 were calculated, in a supercell of 68 atoms whose images lie 10.1 Å apart. There, at one mean-value k-point, away from Γ, VASP relaxed six defect structures with PBEsol, and then, with r²SCAN, the best at each charge that the defect held. A relaxation stops, often at its first step in the second functional, once it is predicted to gain under 4 meV more in the first or 8 meV in the second, and that gain is counted. One that runs out of steps may have up to 50 meV left. The size correction (after Kumagai and Oba) uses a static permittivity of 26 to 53 by axis. Of two sites it is on the one that is lowest at a charge of +2, by 0.24 eV in PBEsol. Its other charges were started only there, and on another site its levels may differ. Of the six sites that O has, only three were calculated.", "Aligned by the mean electrostatic potential, HSE06's valence-band top lies 0.46 eV below r²SCAN's, and its conduction-band bottom 0.39 eV above r²SCAN's, whose gap is 2.45 eV with the supercell's settings. These values leave out spin–orbit coupling, which narrows the ground state's gap by 0.08 eV. Unless it is said below, a deep level stays put while those edges move, so its depth changes by that edge's shift.", "The level (+1/0) isn't given: a further electron may well be held like the one before it, but this method can't show how deeply. It isn't known whether the defect can turn negative.", "At a charge of +2, one O atom nearby moves 1.2 Å, to lie between two empty sites, and then has 1 V at 1.66 Å, while 2 other O atoms move 0.7 to 1.2 Å towards the site. At a charge of +1, with one unpaired electron and 78% of the atoms' spin on two V, one O atom nearby moves 1.2 Å, to lie between two empty sites, and then has 1 V at 1.68 Å, while 2 other O atoms move 0.7 to 1.2 Å towards the site.", "A known phase that wasn't calculated might rule that growth out.", "At a charge of +1 the defect can capture a hole from the valence-band top, which frees 2.22 eV. The atoms then move, by 1.9 amu^½ Å in mass-weighted distance, and give 0.62 eV to phonons, so the emission peaks at 1.60 eV. Of that relaxation, 0.28 eV is the correction for the cell's size, mostly for the ions' polarisation beyond it. The motion and its forces are only those within the cell. By the forces that set off that motion, the phonons' mean energy is 84 meV, and so the Huang–Rhys factor is 7.3. That makes the band 0.54 eV wide at half its height in the cold, and 0.56 eV at 300 K. The two states' parabolas cross 1.0 eV up, which is the classical barrier to capture without light. Any error in HSE06's gap passes into these energies. Stiff modes rule the phonons' mean energy, so the Huang–Rhys factor is a lower bound. The hole is taken from its band's edge, though by this method it first traps itself in this crystal, by 0.36 eV, which would lower the zero-phonon line by as much. In our tests in GaN, this method's emission peaks were 0.15 to 0.9 eV too low.", "It didn't settle on every site, so a lower one may have been missed.", "These further numbers aren't settled. By r²SCAN's own states, at +2, +1 and 0, (+1/0) lies 0.55 eV inside the conduction band. A carrier in a wide orbital is counted from its band edge there, and moves with it from r²SCAN to HSE06. The energy of so spread an electron depends on the cell. At its one k-point, the perfect crystal's lowest empty level lies 0.04 eV above the conduction-band bottom.", "These numbers aren't settled, and are only for information. With the Fermi level at the valence-band top, the formation energy came out at 1.90 eV or less at a charge of 0. A bound isn't a run's energy, but that of the next charge with a weakly bound carrier added.", "O₂ is taken as no richer than at 1000 K and 1 bar, and all else is at 0 K. With the Fermi level less than 1.80 eV above the valence-band top its energy is below zero, so it would form until it had pushed the Fermi level back.", "The remaining notes are on the crystal's structure and ground state.", "Such an estimate is often off by about 10 meV per atom. The estimate rests on a structure that a learned potential relaxed, and DFT didn't.", "Another structure of this formula, one from the Materials Project in space group P2_1/c, lies 5 meV per atom below the crystal.", "Without spin–orbit coupling, a wide gap in r²SCAN of an oxide of Bi is typically within about 10% of the measured edge of absorption."]}, "run_times": {"this_property": ["Our DFT code, r²SCAN single point (17 atoms, 48 k-points): 12 s on 4 vCPUs (AMD EPYC).", "Our DFT code, HSE06 single point with band energies (17 atoms, 48 k-points, bands at 2 k-points): 2.3 min on 16 vCPUs (AMD EPYC).", "Our DFT code, r²SCAN single point with band energies (17 atoms, 80 k-points, bands at 4 k-points): 10 s on 16 vCPUs (AMD EPYC).", "Our DFT code, r²SCAN DFPT Γ-point phonons, permittivity and Born charges with their ground state (17 atoms, 72 k-points, further k-points of its own for the field's response): 67 s on 16 vCPUs (AMD EPYC).", "Our DFT code, r²SCAN DFPT Γ-point phonons with their ground state (17 atoms, 280 k-points): 4.5 min on 16 vCPUs (AMD EPYC).", "pydefect, finite-size charge corrections, 8 runs: 2 to 3 s each on 4 vCPUs, summing to 17 s.", "Its runs, timed or not, include those on the perfect crystal, and any on an element, but not those behind its hull of competing phases."]}}